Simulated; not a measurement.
{"formula": "CaLa2Mg2", "space_group": "Cmcm", "property": "magnetic ground state among collinear orders", "method": {"name": "r²SCAN", "program": "dft", "known_error": "On metals with no moment on V to Ni or in an f shell in our tests, it told rightly whether a magnet has a net moment or is an antiferromagnet in 4 of 7, gave moments to 7 of 18 that have no magnetic order, and made weak magnets' moments several times too large. Its competing phases and elements may have used any of our builds. Put on one zero, their energies agreed within 0.13 meV per atom in nine of ten, but about one magnetic run in fifty ended in another state."}, "notes": ["The moments are spins alone, and a site's is that within a sphere whose radius is about 0.4 of its atom's shortest bond.", "A label such as La1 counts that element's sites, in the structure's order."], "caution": "Some of these results are doubtful; see the notes after them.", "structure": {"cell": {"a": 3.867, "b": 29.96, "c": 5.678}, "sites": [["Ca", "4c", 0, 0.1489, 0.25], ["La", "4c", 0, 0.7659, 0.25], ["La", "4c", 0, 0.9559, 0.25], ["Mg", "4c", 0, 0.3618, 0.25], ["Mg", "4c", 0, 0.5547, 0.25]], "relaxed_in": "r²SCAN", "starting_structure": "a calculated one from the Alexandria database"}, "values": {"magnetic_order": "ferromagnetic", "kind_of_order_is_decided_in_this_method": false, "net_moment_μB_per_formula_unit": 0.84, "magnetisation_T": 0.06, "site_moments_μB": {"La1": 0.12, "La2": 0.22, "Mg1": 0.05, "Mg2": 0.04}, "spin_polarisation_at_fermi_level_percent": -6, "list_of_orders": [{"order": "parallel spins", "energy_meV_per_magnetic_atom": 0}, {"order": "spins opposed in none of the La2–La2 pairs at 3.87 Å and all at 12.80 Å", "energy_meV_per_magnetic_atom": 1.8}, {"order": "spins opposed in 1/4 of the La2–La2 pairs at 3.87 Å and half at 12.80 Å", "energy_meV_per_magnetic_atom": 4.2}, {"order": "spins opposed in half of the La2–La2 pairs at 3.87 Å and none at 12.80 Å", "energy_meV_per_magnetic_atom": 5.4}]}, "ground_state": {"method": "r²SCAN", "program": "dft", "energy_above_hull_meV_per_atom": 35}, "notes_on_the_results": {"notes": ["By their coarse meshes of k-points, the list's energies can be several meV off.", "The polarisation is averaged over about 0.1 eV, and is negative since it favours the minority spin.", "The magnetic order is undecided, since the lowest states are too close to rank with confidence. One of them has opposed spins and no net moment, and the values are for another. DFT often gives a metal weak moments that the real one lacks, so this one's may not be real.", "This is the lowest state found from ten collinear starts. The list's distances and energies, per La, are from rougher runs with fewer k-points, on the structure relaxed from parallel spins. With the full k-points, and relaxed only where that promised a gain, the best other state lies 1.5 meV per La higher. The list leaves out further states, from +6.6 up."]}}